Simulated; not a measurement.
{"formula": "Sc2Fe", "space_group": "I4/mmm", "property": "altermagnetism and spin splitting", "method": {"name": "r²SCAN", "program": "dft", "known_error": "Its classing of a given order agreed with a second analysis for all 137 antiferromagnets in our tests, so it is as sure as the calculated order and structure."}, "notes": ["In the calculated order, spins are opposed in half of the Fe–Fe pairs at 3.14 Å and in half at 4.44 Å. The real crystal's pattern can be another.", "The remaining notes are on the crystal's structure and ground state.", "r²SCAN puts the magnetic metals Cr, Fe and Co too low in energy beside many of their compounds, so one that has been made can seem unstable, most of all where that element is among its competing phases."], "caution": "The crystal's structure or ground state is in some doubt; see the notes after the results.", "values": {"is_altermagnet": false, "largest_spin_moment_within_a_sphere_μB": 0.37}, "structure": {"cell": {"a": 3.136, "c": 11.348}, "sites": [["Sc", "4e", 0, 0, 0.3698], ["Fe", "2a", 0, 0, 0]], "relaxed_in": "r²SCAN", "starting_structure": "a calculated one, made by putting other elements into a structure from the Materials Project or the Crystallography Open Database and relaxing it with the learned potential PET-OMat"}, "ground_state": {"method": "r²SCAN", "program": "dft", "energy_above_hull_meV_per_atom": 110, "magnetic_order": "antiferromagnetic", "kind_of_order_is_decided_in_this_method": false}, "notes_on_the_results": {"notes": ["It isn't an altermagnet, since a translation takes one spin's atoms to the other's, which makes the two spins' bands the same at every k-point. None of the orders that were searched is one.", "The remaining notes are on the crystal's structure and ground state.", "The magnetic order is undecided, since the lowest states are too close to rank with confidence. DFT often gives a metal weak moments that the real one lacks, so this one's may not be real."]}}